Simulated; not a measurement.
{"formula": "PtSnF6", "space_group": "C2/m", "property": "infrared spectrum", "method": {"name": "r²SCAN+rVV10, from the harmonic vibrations at Γ and the Born charges, with the response to a field in r²SCAN", "program": "dft", "known_error": "In our tests of r²SCAN on 200 measured infrared and Raman lines of 41 crystals, half of the frequencies were within 1.6% and nine in ten within 7%, soft ones worst, but no intensity was compared with a measurement."}, "notes": ["By symmetry, the optical modes are 5Ag + 4Bg, seen in Raman spectra alone; and 5Au + 7Bu, seen in infrared spectra alone.", "Only a few kinds of bond are examined in naming a mode's motion, so it may also stretch others.", "The lines are at their harmonic, transverse frequencies. Stability away from Γ wasn't calculated. Intensities are areas, averaged over directions and for a mole of the formula as it's written. A relative one has the largest as 100, and is null where symmetry forbids the line. Brackets give the direction of the field that is absorbed. Only the main shares of the kinetic energy are given.", "The values leave out spin–orbit coupling.", "The remaining notes are on the crystal's structure and ground state.", "In our tests on compounds of Rh, Ir, Pd, Pt or Au with oxygen or a halogen, the gap in r²SCAN+rVV10 was typically 30 to 50% narrower than HSE06's, which may itself be too wide.", "With spin–orbit coupling a gap in r²SCAN+rVV10 is usually too narrow, so it needn't be nearer the real one than the gap without."], "caution": "The crystal's structure or ground state is in some doubt; see the notes after the results.", "structure": {"cell": {"a": 8.936, "b": 5.595, "c": 4.811, "beta": 109.67}, "sites": [["Pt", "2a", 0, 0, 0], ["Sn", "2d", 0, 0.5, 0.5], ["F", "4i", 0.3107, 0, 0.595], ["F", "8j", 0.0948, 0.2462, 0.8111]], "relaxed_in": "r²SCAN+rVV10", "starting_structure": "a calculated one from the Alexandria database"}, "values": {"infrared_active_lines": 12, "strongest_line_cm-1": 536, "its_intensity_km_per_mol": 629, "total_intensity_km_per_mol": 1770, "highest_polar_longitudinal_frequency_cm-1": 699, "lines": [{"frequency_cm-1": 47, "symmetry": "Bg", "relative_intensity": null, "raman_active": true, "kinetic_energy": "F 100%"}, {"frequency_cm-1": 110, "symmetry": "Bu (⊥ b)", "relative_intensity": 0, "raman_active": false, "kinetic_energy": "Pt 43%, Sn 41%, F 16%"}, {"frequency_cm-1": 128, "symmetry": "Au (∥ b)", "relative_intensity": 4, "raman_active": false, "kinetic_energy": "F 75%, Pt 20%"}, {"frequency_cm-1": 132, "symmetry": "Ag", "relative_intensity": null, "raman_active": true, "kinetic_energy": "F 100%"}, {"frequency_cm-1": 147, "symmetry": "Bu (⊥ b)", "relative_intensity": 7, "raman_active": false, "kinetic_energy": "F 65%, Pt 23%"}, {"frequency_cm-1": 175, "symmetry": "Bg", "relative_intensity": null, "raman_active": true, "kinetic_energy": "F 100%"}, {"frequency_cm-1": 184, "symmetry": "Bu (⊥ b)", "relative_intensity": 12, "raman_active": false, "kinetic_energy": "F 41%, Sn 40%, Pt 19%"}, {"frequency_cm-1": 194, "symmetry": "Au (∥ b)", "relative_intensity": 28, "raman_active": false, "kinetic_energy": "F 50%, Sn 46%"}, {"frequency_cm-1": 213, "symmetry": "Ag", "relative_intensity": null, "raman_active": true, "kinetic_energy": "F 100%"}, {"frequency_cm-1": 219, "symmetry": "Bu (⊥ b)", "relative_intensity": 11, "raman_active": false, "kinetic_energy": "F 86%"}, {"frequency_cm-1": 220, "symmetry": "Au (∥ b)", "relative_intensity": 0, "raman_active": false, "kinetic_energy": "F 85%"}, {"frequency_cm-1": 319, "symmetry": "Bg", "relative_intensity": null, "raman_active": true, "kinetic_energy": "F 100%"}, {"frequency_cm-1": 326, "symmetry": "Ag", "relative_intensity": null, "raman_active": true, "kinetic_energy": "F 100%"}, {"frequency_cm-1": 375, "symmetry": "Au (∥ b)", "relative_intensity": 1, "raman_active": false, "kinetic_energy": "F 73%, Sn 16%"}, {"frequency_cm-1": 398, "symmetry": "Bu (⊥ b)", "relative_intensity": 15, "raman_active": false, "kinetic_energy": "F 70%, Sn 18%"}, {"frequency_cm-1": 536, "symmetry": "Au (∥ b)", "relative_intensity": 100, "raman_active": false, "kinetic_energy": "F 90%", "motion": "stretches Pt–F and Sn–F"}, {"frequency_cm-1": 546, "symmetry": "Bg", "relative_intensity": null, "raman_active": true, "kinetic_energy": "F 100%", "motion": "stretches Pt–F and Sn–F"}, {"frequency_cm-1": 547, "symmetry": "Bu (⊥ b)", "relative_intensity": 76, "raman_active": false, "kinetic_energy": "F 90%", "motion": "stretches Pt–F and Sn–F"}, {"frequency_cm-1": 569, "symmetry": "Ag", "relative_intensity": null, "raman_active": true, "kinetic_energy": "F 100%", "motion": "stretches Sn–F"}, {"frequency_cm-1": 628, "symmetry": "Ag", "relative_intensity": null, "raman_active": true, "kinetic_energy": "F 100%", "motion": "stretches Sn–F and Pt–F"}, {"frequency_cm-1": 672, "symmetry": "Bu (⊥ b)", "relative_intensity": 27, "raman_active": false, "kinetic_energy": "F 78%, Sn 22%", "motion": "stretches Sn–F"}]}, "ground_state": {"method": "r²SCAN+rVV10", "program": "dft", "energy_above_hull_meV_per_atom": 91, "magnetic_order": "none"}, "notes_on_the_results": {"notes": ["The Born charges, as means over directions and each element's atoms, are 1.84 for Pt, 4.05 for Sn and −0.98 for F. A line's dipole needn't follow from the mean Born charges, since their principal values run from 0.41 to 2.58 for Pt, from 3.15 to 4.67 for Sn and from −2.14 to −0.43 for F.", "The remaining notes are on the crystal's structure and ground state.", "The crystal's relaxation moved far from the starting structure.", "The crystal's relaxation began in space group P-1 with 8 atoms in the primitive cell, and ended within 0.03 Å of the higher symmetry of space group C2/m."]}, "run_times": {"this_property": ["r²SCAN+rVV10 finite-difference Γ-point phonons with their ground state (8 atoms, 150 k-points): 87 s on 16 vCPUs (Intel Xeon).", "r²SCAN DFPT permittivity and Born charges with their ground state (8 atoms, 150 k-points, further k-points of its own for the field's response): 11 s on 16 vCPUs (AMD EPYC).", "Together these used 26 vCPU-minutes."]}}